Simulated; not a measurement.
{"formula": "Ca2ScPd4Ga3", "space_group": "P-4m2", "property": "plasma frequency and Fermi velocity", "method": {"name": "r²SCAN", "program": "The DFT code and BoltzTraP2 26.3.1", "known_error": "In our tests on 28 metals, its plasma frequencies missed the measured ones by 13% in the median and were mostly too high, most of all in the magnets Fe and FeSn, at 1.7 and 2.6 times the measured."}, "notes": ["BoltzTraP2 interpolated the bands from 654 irreducible k-points. The sums over the Fermi surface are at 300 K, without spin–orbit coupling. The plasma frequency is Drude's, unscreened. All electrons are taken to have one mean free path λ, which isn't calculated. Correlations that make electrons heavier are left out."], "structure": {"cell": {"a": 4.152, "c": 11.237}, "sites": [["Ca", "2g", 0, 0.5, 0.2619], ["Sc", "1a", 0, 0, 0], ["Pd", "1c", 0.5, 0.5, 0.5], ["Pd", "1d", 0, 0, 0.5], ["Pd", "2g", 0, 0.5, 0.8507], ["Ga", "1b", 0.5, 0.5, 0], ["Ga", "2g", 0, 0.5, 0.6275]], "relaxed_in": "r²SCAN", "starting_structure": "a calculated one from the Alexandria database"}, "values": {"plasma_frequency_eV": 3.35, "rms_fermi_velocity_1e5_m_per_s": 3.96, "resistivity_times_mean_free_path_1e-16_ohm_m2": 18.7, "lowest_plasma_frequency_eV": 2.19, "highest_plasma_frequency_eV": 3.79, "resistivity_times_mean_free_path_along_best_axis_1e-16_ohm_m2": 14.5, "resistivity_times_mean_free_path_along_worst_axis_1e-16_ohm_m2": 44.2}, "ground_state": {"method": "r²SCAN", "program": "dft", "energy_above_hull_meV_per_atom": 41, "magnetic_order": "none"}, "notes_on_the_results": {"notes": ["The plasma frequency is 3.79 eV in the ab plane and 2.19 along c, with a root mean square of 3.35. On their own k-mesh, these sums have 0.53 states per eV and atom at the Fermi level.", "The resistivity times λ is 14.5 × 10⁻¹⁶ Ω m² in the ab plane and 44.2 along c, with a harmonic mean of 18.7."]}, "run_times": {"this_property": ["r²SCAN single point with band energies (10 atoms, 256 k-points, bands at 50 k-points): 30 s on 4 vCPUs (AMD EPYC).", "r²SCAN single point with band energies, 6 runs (10 atoms, 256 k-points): from 17 s (bands at 270 k-points) to 42 s (bands at 320 k-points) on 16 vCPUs (AMD EPYC), summing to 2.8 min.", "BoltzTraP2, band interpolation and Boltzmann transport, 4 runs (10 atoms, 9 bands): from 5 s (105 irreducible k-points) to 8 s (654 irreducible k-points) on 4 vCPUs (Intel Xeon), summing to 26 s.", "Together these used 49 vCPU-minutes."]}}